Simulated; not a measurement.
{"formula": "Sc2Se3", "space_group": "R-3m", "property": "lattice thermal conductivity", "of": {"temperature_K": 600}, "method": {"name": "the phonons' Boltzmann equation with three-phonon, four-phonon and isotope scattering, and wave-like tunnelling between branches, on forces from r²SCAN+rVV10", "program": "The DFT code, phono3py 4.13 and FourPhonon 1.3, with our own scripts for the force constants", "known_error": "In our test of r²SCAN+rVV10 near 300 K on 14 crystals of layers or chains, and none of molecules, it was typically a factor of 1.4 from the measured value, and mostly too high."}, "notes": ["The conductivity is a mean over directions, for the perfect lattice as it is at 0 K, whether or not that survives to this temperature.", "The force constants were fitted to the forces in 114 randomly displaced supercells, with Born charges found by perturbation theory with r²SCAN.", "Across weak bonds the value is the least sure: in three layered crystals, other random supercells moved it by 11 to 24%, and the ratio of the best direction to the worst by up to 37%.", "The strongest bonds set the cubic forces' share, which says little of a loosely held atom.", "The carriers' medians are weighted by the heat that each mode carries, and that of the free path needn't be the product of the other two. These medians follow whichever modes still carry the heat, so more scattering can raise them.", "The carriers' speed along a direction is only its part that way, and the figures that name no direction are of the mean.", "Branches are counted from the lowest at each wavevector.", "The phonons' mesh has 2,601 wavevectors, and a listed mode's share of the heat is that of all its equivalent wavevectors together. The modes nearest Γ also stand for the longer waves that the mesh misses, so their shares, and those of the lowest frequencies, depend on the mesh.", "Tunnelling between branches is in the conductivity, and is left out of the shares of the heat and of the medians.", "An element's sites are numbered in the order in which the structure lists them.", "Wavevectors q are in the reciprocal axes of the conventional cell.", "The remaining notes are on the crystal's structure and ground state.", "The gap in r²SCAN+rVV10 is typically 20 to 30% too narrow, by our tests."], "caution": "The crystal's structure or ground state is in some doubt; see the notes after the results.", "structure": {"cell": {"a": 3.856, "c": 28.11}, "sites": [["Sc", "6c", 0, 0, 0.3964], ["Se", "3a", 0, 0, 0], ["Se", "6c", 0, 0, 0.2226]], "relaxed_in": "r²SCAN+rVV10", "starting_structure": "a calculated one from the Alexandria database"}, "values": {"conductivity_W_per_m_K": 2.6, "conductivity_by_axis_W_per_m_K": {"a": 3.6, "b": 3.6, "c": 0.73}, "isotopically_pure_conductivity_W_per_m_K": 2.6, "conductivity_in_100_nm_grains_W_per_m_K": 2.1, "conductivity_by_axis_within_one_100_nm_grain_W_per_m_K": {"a": 2.9, "b": 2.9, "c": 0.47}, "frequency_below_which_heat_is_carried_in_100_nm_grains_cm-1": {"50%": 68, "90%": 115}, "percent_of_heat_by_the_lowest_three_branches_in_100_nm_grains": 76, "lattice_thermal_diffusivity_mm2_per_s": 1.5, "isochoric_heat_capacity_MJ_per_m3_K": 1.69, "heat_carriers": {"median_free_path_nm": 13, "median_speed_km_per_s": 2.3, "median_lifetime_ps": 5.7, "percent_of_heat_capacity_that_carries_half_the_heat": 2.4}, "heat_carriers_along_the_best_direction": {"median_speed_km_per_s": 1.9, "median_lifetime_ps": 5.5, "percent_of_heat_capacity_that_carries_half_the_heat": 1.8}, "heat_carriers_along_the_worst_direction": {"median_speed_km_per_s": 1.6, "median_lifetime_ps": 28, "percent_of_heat_capacity_that_carries_half_the_heat": 0.07}, "frequency_below_which_heat_is_carried_cm-1": {"50%": 57, "90%": 109}, "percent_of_heat_by_frequency_cm-1": {"0 to 20": 11, "20 to 40": 24, "40 to 60": 19, "60 to 80": 17, "80 to 100": 14, "100 to 120": 8, "120 to 140": 2, "140 to 160": 1, "over 160": 4}, "percent_of_heat_by_branch": {"1": 28, "2": 27, "3": 25, "4": 6, "5": 4, "6": 4, "7 to 15": 6}, "modes_that_carry_the_most_heat": [{"branch": 3, "at": "q = (1/17, 0, 0)", "equivalent_wavevectors": 6, "frequency_cm-1": 28, "speed_km_per_s": 4.8, "lifetime_ps": 17, "percent_of_heat": 2.6}, {"branch": 3, "at": "q = (1/17, 0, 1/3)", "equivalent_wavevectors": 6, "frequency_cm-1": 29, "speed_km_per_s": 4.6, "lifetime_ps": 22, "percent_of_heat": 2.5}, {"branch": 3, "at": "q = (0, 1/17, 1/3)", "equivalent_wavevectors": 6, "frequency_cm-1": 30, "speed_km_per_s": 4.6, "lifetime_ps": 14, "percent_of_heat": 1.5}, {"branch": 2, "at": "q = (1/17, 0, 0)", "equivalent_wavevectors": 6, "frequency_cm-1": 18, "speed_km_per_s": 3.0, "lifetime_ps": 25, "percent_of_heat": 1.4}, {"branch": 2, "at": "q = (0, 1/17, 1/3)", "equivalent_wavevectors": 6, "frequency_cm-1": 18, "speed_km_per_s": 2.8, "lifetime_ps": 35, "percent_of_heat": 1.4}, {"branch": 1, "at": "q = (1/17, 0, 0)", "equivalent_wavevectors": 6, "frequency_cm-1": 9, "speed_km_per_s": 1.9, "lifetime_ps": 54, "percent_of_heat": 1.4}, {"branch": 3, "at": "q = (1/17, 0, 2/3)", "equivalent_wavevectors": 6, "frequency_cm-1": 31, "speed_km_per_s": 3.8, "lifetime_ps": 22, "percent_of_heat": 1.3}, {"branch": 3, "at": "q = (0, 0, 1/3)", "equivalent_wavevectors": 2, "frequency_cm-1": 12, "speed_km_per_s": 3.1, "lifetime_ps": 91, "percent_of_heat": 1.2}], "heat_capacity_weighted_anharmonic_linewidth_percent_of_frequency": 3.4, "cubic_forces_at_classical_thermal_displacements_percent_of_harmonic": 28, "four_phonon_percent_of_heat_carrying_phonons_scattering": 11, "tunnelling_percent_of_conductivity": 5}, "ground_state": {"method": "r²SCAN+rVV10", "program": "dft", "energy_above_hull_meV_per_atom": 68, "magnetic_order": "none"}, "notes_on_the_results": {"notes": ["The conductivity would be 14% higher without four-phonon scattering, and 3% lower in the relaxation-time approximation.", "Our own correction for the longest sound waves, which phono3py's mesh samples poorly, gives 7% of the conductivity.", "The grains' walls are taken to scatter every phonon. The conductivity in grains includes 0.13 W/(m K) of tunnelling, which was calculated again with the walls' scattering added to the modes' widths. The values by axis within one grain include tunnelling.", "Tunnelling isn't calculated again for the mean values without four-phonon scattering and with one isotope of each element, but is held at 0.13 W/(m K).", "By the fitted force constants, the lowest optical mode at Γ is 66 cm⁻¹, moving the atoms mostly perpendicular to c, with 66% of its kinetic energy on Se (66% on Se2) and 34% on Sc; and the lowest mode of the waves that double the cell, at q = (0, 0, 3/2), is 19 cm⁻¹, moving the atoms mostly perpendicular to c, with 73% of its kinetic energy on Se (47% on Se2 and 25% on Se1) and 27% on Sc. Under 40 cm⁻¹ the fit can be off by tens of cm⁻¹, and can hide a weak instability. A mode can be low because its atoms are heavy, so these shares needn't show which atom is held most loosely.", "A separate calculation of its harmonic spectrum, by frozen waves, found no imaginary mode at its own wavevectors.", "The remaining notes are on the crystal's structure and ground state.", "The crystal lies 68 meV per atom above another structure of this formula, one from the Materials Project in space group Fddd."]}, "run_times": {"this_property": ["Drawing of randomly displaced supercells: 1 s on 4 vCPUs (AMD EPYC).", "r²SCAN+rVV10 single point, 54 runs: from 6 s (30 atoms, 12 k-points) to 39 s (30 atoms, 36 k-points) on 16 vCPUs, summing to 13 min.", "r²SCAN+rVV10 single point, 64 runs: from 23 s (20 atoms, 15 k-points) to 39 s (20 atoms, 18 k-points) on 4 vCPUs (Intel Xeon), summing to 34 min.", "r²SCAN DFPT permittivity and Born charges with their ground state (5 atoms, 121 k-points, 432-point k-mesh for the density and further k-points of its own for the field's response): 98 s on 4 vCPUs (Intel Xeon).", "phono3py and FourPhonon, phonon Boltzmann transport with three-phonon scattering and randomly sampled four-phonon processes, after a fit of force constants to given forces (5 atoms, 2,601 three-phonon q-points): 3.7 min on 16 vCPUs (AMD EPYC).", "Together these used 6.8 vCPU-hours."]}}